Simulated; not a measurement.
{"formula": "BaAgZr2F11", "space_group": "I4_1/a", "property": "refractive index and optical absorption", "method": {"name": "r²SCAN by independent particles, moved to HSE06's gap, without excitons, local fields, phonons or spin–orbit coupling", "program": "dft", "known_error": "In our tests on 54 crystals with direct gaps over 1.2 eV, it missed the refractive index measured below the gap by 3% on average, while Abbe numbers were about a quarter too high, and absorption near the edge was often only half the measured."}, "notes": ["The onsets rest on HSE06's gap, which is too narrow in such halides, and leave out excitons, which lower a real edge and so take back part of that error. In our tests on five, that gap lay from 1.5 eV under the measured edge of absorption to 0.3 above it.", "The remaining notes are on the crystal's structure and ground state.", "r²SCAN puts Cu's and Ag's filled d levels too high, so such a compound's gap is typically 1 to 2 eV too narrow, and can close."], "caution": "Some of these results are doubtful; see the notes after them.", "structure": {"origin_choice": 2, "cell": {"a": 8.228, "c": 24.222}, "sites": [["Ag", "8e", 0, 0.25, 0.0042], ["Ba", "8e", 0, 0.25, 0.5373], ["Zr", "16f", 0.1407, 0.0351, 0.8739], ["F", "8e", 0, 0.25, 0.372], ["F", "16f", 0.0695, 0.0436, 0.0764], ["F", "16f", 0.0714, 0.036, 0.1738], ["F", "16f", 0.1077, 0.4327, 0.4516], ["F", "16f", 0.123, 0.4452, 0.2999], ["F", "16f", 0.1148, 0.4418, 0.6282]], "relaxed_in": "r²SCAN", "starting_structure": "a guess, made by putting other elements into another crystal's structure, and relaxing or resizing it with learned potentials"}, "values": {"refractive_index_at_long_wavelengths": 1.6, "electronic_permittivity": 2.55, "refractive_index_at_589_nm": 1.61, "refractive_index_at_589_nm_by_polarisation": {"across c": 1.6, "along c": 1.62}, "birefringence_at_long_wavelengths": 0.021, "birefringence_at_589_nm": 0.022, "abbe_number": 75, "onset_of_direct_absorption_at_1_per_μm_eV": 5.7, "onset_above_band_gap_eV": 0.01, "onset_of_direct_absorption_at_10_per_μm_eV": 6.68, "direct_absorption_at_589_nm_per_μm": 0, "efficiency_of_an_ideal_solar_cell_0.5_μm_thick_by_direct_absorption_percent": 0.0}, "ground_state": {"method": "r²SCAN", "program": "dft", "energy_above_hull_meV_per_atom": 0, "magnetic_order": "none"}, "notes_on_the_results": {"notes": ["Every transition is moved up by 1.60 eV, which makes the least direct gap 5.69 eV, as in HSE06. That is also its band gap.", "The transition across r²SCAN's least direct gap, at Γ, is weak: its Kane energy 2|p|²/m is 0.02 eV, as a mean over polarisations (0.03 across c and 0.00 along c). Several states lie at each end, and the Kane energy is summed over those at one end. The first transition at that point whose mean Kane energy is 1 eV or more lies 2.89 eV higher.", "The polarisations' onsets lie close together: their spread, from where one reaches 1 per μm to where all do, is 0.04 eV.", "Up to 13 eV, the mean ε₂, smoothed by 0.1 eV, has peaks of 0.26 at 6.7 eV, 0.28 at 7.4 eV and 4.2 at 12.8 eV.", "Spin–orbit coupling, which is left out, narrows the band gap by 0.08 eV, and may move the onsets by as much."]}, "run_times": {"this_property": ["HSE06 single point with band energies (60 atoms, 9 k-points, bands at 4 k-points): 42 s on 32 vCPUs (Intel Xeon).", "r²SCAN single point with independent-particle optics (60 atoms, 32 k-points, 496 bands, k·p interpolation between the k-points): 59 s on 16 vCPUs (AMD EPYC).", "r²SCAN single point with independent-particle optics (60 atoms, 32 k-points, 1 k-point for the optics, 162 empty bands): 49 s on 16 vCPUs (Intel Xeon).", "Together these used 51 vCPU-minutes."]}}